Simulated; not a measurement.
{"formula": "Sc2TaRh5B2", "space_group": "P4/mbm", "property": "relaxed structure and formation energy", "method": {"name": "r²SCAN", "program": "dft", "known_error": "On alloys and other crystals with few anions or none in our tests, it missed measured formation enthalpies by 0.05 eV per atom and volumes by 1.5% on average. Its competing phases and elements may have used any of our builds. Put on one zero, their energies agreed within 0.13 meV per atom in nine of ten, but about one magnetic run in fifty ended in another state."}, "notes": ["A learned potential took the relaxation's first steps, and DFT finished it. No distortion of lower symmetry was looked for, except any that an order of spins or orbitals brings, so the crystal may be unstable against one.", "The values with spin–orbit coupling rest on a further run, with no atom moved. All the others leave it out.", "The hull is built from a list of measured and predicted phases of these elements, in the same method. Most of those were relaxed by a learned potential and then loosely by DFT, which in a few left the potential's cell as it was.", "In our tests the cohesive energies of 22 transition metals missed by 0.4 eV per atom on average, and a compound carries its elements' errors in proportion.", "The states at the Fermi level are averaged over about 0.1 eV.", "A label such as Rh1 counts that element's sites, in the structure's order.", "Our list of phases has no other structure of this formula, so none was compared."], "structure": {"cell": {"a": 9.238, "c": 3.212}, "sites": [["Sc", "4g", 0.1741, 0.6741, 0], ["Ta", "2a", 0, 0, 0], ["Rh", "2c", 0, 0.5, 0.5], ["Rh", "8j", 0.0716, 0.2181, 0.5], ["B", "4g", 0.3799, 0.8799, 0]], "relaxed_in": "r²SCAN", "before_relaxation": {"source": "a calculated one from the Alexandria database", "space_group": "P4/mbm", "cell": {"a": 9.314, "c": 3.225}, "sites": [["Sc", "4g", 0.1738, 0.6738, 0], ["Ta", "2a", 0, 0, 0], ["Rh", "2c", 0, 0.5, 0.5], ["Rh", "8j", 0.0716, 0.2179, 0.5], ["B", "4g", 0.3789, 0.8789, 0]]}}, "values": {"formation_energy_eV_per_atom": -0.846, "energy_above_hull_meV_per_atom": 21, "cohesive_energy_eV_per_atom": 6.41, "band_gap_eV": 0.0, "states_at_fermi_level_per_eV_per_atom": 0.31, "unenhanced_sommerfeld_coefficient_mJ_per_K2_per_mol_of_atoms": 0.73, "density_g_per_cm3": 9.78, "volume_Å3_per_atom": 13.7, "magnetic_order": "none", "formation_energy_with_spin_orbit_eV_per_atom": -0.846, "band_gap_with_spin_orbit_eV": 0.0, "states_at_fermi_level_with_spin_orbit_per_eV_per_atom": 0.31, "dimensions_of_bonding": 3, "is_polar": false, "nearest_neighbours_Å": {"Rh–B": 2.24, "Ta–Rh": 2.66, "Sc–B": 2.69}, "neighbours": {"Sc": "3 B (1 at 2.69 and 2 at 2.76 Å), 10 Rh (2 at 2.78, 4 at 2.87 and 4 at 2.95 Å), 2 Sc at 3.21 Å and 2 Ta at 3.41 Å", "Ta": "8 Rh at 2.66 Å, 2 Ta at 3.21 Å and 4 Sc at 3.41 Å", "Rh1": "4 B at 2.24 Å, 4 Rh at 2.69 Å and 4 Sc at 2.78 Å", "Rh2": "2 B at 2.24 Å (92° apart), 2 Ta at 2.66 Å, 4 Rh (1 at 2.69, 1 at 2.75 and 2 at 3.00 Å) and 4 Sc (2 at 2.87 and 2 at 2.95 Å)", "B": "6 Rh at 2.24 Å and 3 Sc (1 at 2.69 and 2 at 2.76 Å)"}, "lowest_mixture_of_other_formulas": [{"formula": "Sc3Rh5B2", "space_group": "P4/mbm", "share_of_atoms": 0.625, "formation_energy_eV_per_atom": -0.943, "structure_is_from": "the Materials Project"}, {"formula": "TaRh3", "space_group": "Pm-3m", "share_of_atoms": 0.25, "formation_energy_eV_per_atom": -0.649, "structure_is_from": "the Materials Project"}, {"formula": "ScTaB4", "space_group": "Immm", "share_of_atoms": 0.075, "formation_energy_eV_per_atom": -0.948, "structure_is_from": "Alexandria"}, {"formula": "TaB", "space_group": "Cmcm", "share_of_atoms": 0.05, "formation_energy_eV_per_atom": -0.884, "structure_is_from": "the Materials Project"}], "energy_above_that_mixture_meV_per_atom": 21}, "notes_on_the_results": {"notes": ["The formation energy is relative to hcp Sc (ferromagnetic in r²SCAN, unlike the real metal; the moments lower that metal by about 40 meV per Sc atom), bcc Ta, fcc Rh and α-rhombohedral B.", "No lower state came from starting with parallel spins."]}, "run_times": {"relaxation_and_ground_state": ["The learned potential PET-MAD, first guess at the structure, which DFT may not use (20 atoms): 16 s on 4 vCPUs (AMD EPYC).", "r²SCAN single point, 4 runs (20 atoms): from 20 s (112 k-points, light settings) to 30 s (112 k-points, spin-polarised, light settings) on 4 vCPUs, summing to 92 s.", "r²SCAN single point (20 atoms, 324 k-points): 8 s on 16 vCPUs (AMD EPYC).", "r²SCAN relaxation (20 atoms, 144 k-points, 5 steps): 37 s on 16 vCPUs (AMD EPYC).", "r²SCAN single point with band energies (20 atoms, 162 k-points, bands at 108 k-points): 30 s on 16 vCPUs (Intel Xeon).", "r²SCAN single point with density of states (20 atoms, 108 k-points, 864-point k-mesh for the density of states): 11 s on 16 vCPUs (AMD EPYC).", "r²SCAN+SOC single point with density of states (20 atoms, 108 k-points, 864-point k-mesh for the density of states): 60 s on 16 vCPUs (Intel Xeon).", "Together these used 46 vCPU-minutes."]}}